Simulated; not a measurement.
{"formula": "OsCl6", "space_group": "P-31m", "property": "magnetic ground state among collinear orders", "method": {"name": "r²SCAN+rVV10", "program": "dft", "known_error": "On oxides and halides that come out as metals without a U in our tests, it told rightly whether a magnet has a net moment or is an antiferromagnet in 25 of 44, and gave moments to 32 of 38 that have no magnetic order. Its competing phases and elements may have used any of our builds. Put on one zero, their energies agreed within 0.13 meV per atom in nine of ten, but about one magnetic run in fifty ended in another state."}, "notes": ["The moments are spins alone, and a site's is that within a sphere whose radius is about 0.4 of its atom's shortest bond. That holds only a third to three quarters of a 4d or 5d ion's spin.", "The values with spin–orbit coupling rest on a further run, with no atom moved and the spins started along c. All the others leave it out.", "The polarisation is averaged over about 0.1 eV.", "Without a U, r²SCAN+rVV10 can turn an insulating oxide or halide with moments into a metal.", "The magnetic orders were compared without spin–orbit coupling, which is strong on Os, and can change which is lowest.", "r²SCAN+rVV10 can give a metal moments that are too large, or that the real one lacks, and can choose the wrong order."], "caution": "Some of these results are doubtful; see the notes after them.", "values": {"magnetic_order": "ferromagnetic", "kind_of_order_is_decided_in_this_method": true, "net_moment_μB_per_formula_unit": 2.0, "magnetisation_T": 0.14, "site_moments_μB": {"Os": 1.12, "Cl": 0.07}, "spin_polarisation_at_fermi_level_percent": 100, "whole_band_gap_of_the_insulating_spin_eV": 0.52, "with_spin_orbit": {"sizes_of_spin_moments_μB": {"Os": 1.03}, "net_spin_moment_μB_per_formula_unit": 1.87}, "without_it_on_the_same_k_points": {"sizes_of_spin_moments_μB": {"Os": 1.12}, "net_spin_moment_μB_per_formula_unit": 2.0}, "list_of_orders": [{"order": "parallel spins", "energy_meV_per_magnetic_atom": 0}, {"order": "spins opposed in none of the Os–Os pairs at 5.39 Å and 2/3 at 5.92 Å", "energy_meV_per_magnetic_atom": 8.5}, {"order": "spins opposed in half of the Os–Os pairs at 5.39 Å and none at 5.92 Å", "energy_meV_per_magnetic_atom": 14.7}, {"order": "spins opposed in all of the Os–Os pairs at 5.39 Å and 2/3 at 5.92 Å", "energy_meV_per_magnetic_atom": 47}]}, "structure": {"cell": {"a": 5.922, "c": 5.383}, "sites": [["Os", "1a", 0, 0, 0], ["Cl", "6k", 0.3146, 0, 0.2439]], "relaxed_in": "r²SCAN+rVV10", "starting_structure": "a calculated one, made by putting other elements into a structure from the Materials Project or the Crystallography Open Database and relaxing it with the learned potential PET-OMat"}, "ground_state": {"method": "r²SCAN+rVV10", "program": "dft", "energy_above_hull_meV_per_atom": 25}, "notes_on_the_results": {"notes": ["By their coarse meshes of k-points, the list's energies can be several meV off.", "This is the lowest state found from eight collinear starts. The list's distances and energies, per Os, are from rougher runs with fewer k-points, on the structure relaxed from parallel spins. With the two compared states relaxed and with the full k-points, the best other state lies 7.6 meV per Os higher. The list leaves out further states, from +47 up.", "The Os ions lie on a symmetry axis and, by a rough count from the net moment, may have their d level partly filled. Uniform strains that split it led to no clearly lower state, but no run started from a Jahn–Teller distortion that alternates from ion to ion. So r²SCAN+rVV10 could have missed a gap that needs such a distortion, or an order of the orbitals or charges.", "It is a half-metal, with its gap in the minority spin. The crystal's molecules are separate and have unpaired electrons, so the run could miss a gap that needs those to stay on their own molecules, or the molecules to distort or pair up."]}}